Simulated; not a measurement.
{"series": "A free film of β (C2/m) Ga2O3 with (010) faces, 10 layers of cations thick, at its crystal's own lattice, with n × (NH3 taken up) on each face of the cell", "what_changes": "the number n", "about": "These values are gathered from the members' own records, and the series may have further members that aren't given here. A pair of members is compared in the methods that have both. The methods disagree on it if two put it in opposite orders, each by more than any stated margin, and it's otherwise too close to tell if one is within that margin. Signs are counted likewise. A percentage is null where the mean size is within the margin. Agreement between methods doesn't show that they're right.", "quantities": [{"quantity": "the mean surface energy of its two faces, against free NH3 at 0 K, in J/m²", "methods_and_checks": ["Single points, in VASP unless another code is named, on r²SCAN+rVV10 structures that the learned potential PET-MAD searched, at 0 K with static nuclei. One-shot HSE06 is HSE06's energy and levels on r²SCAN+rVV10's orbitals, without self-consistency. r²SCAN+rVV10's adsorption energies of water, with no vibrations, against 10 heats measured on oxides' powders: 39% off on average (our mark is 25%), and 10 are too large in size; the changes between them are 59% off (mark 50%), and 26 of 33 go the right way. This missed our marks. r²SCAN+rVV10's adsorption energies of water and ammonia, with no vibrations, against 6 from thermal desorption off single faces of TiO2 and MgO: 24% off on average (our mark is 25%), and 5 are too large in size; the changes between them are 40% off (mark 50%), and 6 of 6 go the right way. This met our marks. r²SCAN+rVV10's surface energies with water, against 7 measured on powders: 62% off on average (our mark is 25%), and 0 are too large in size; the changes between them are 92% off (mark 50%), and 13 of 17 go the right way. This missed our marks. A search with twice the effort, from another seed, found a lower form, by over 0.02 J/m², in 3 of 34 films with an ending or moved ions that keep their phase. The largest gain was 0.09 J/m², or 8% of their mean surface energy. The records give the forms so found, but a film with no such start may have missed as much."], "members": [{"member": "n = 2", "r²SCAN+rVV10": 0.879, "r²SCAN": 0.735, "PBEsol": 0.579, "LDA": 0.593}, {"member": "n = 3", "r²SCAN+rVV10": 0.586, "r²SCAN": 0.484, "PBEsol": 0.313, "LDA": 0.227}], "agreement": {"margin": 0.02, "all methods": {"on_each_member's_sign": {"agree": 2, "disagree": 0}, "on_each_pair's_order": {"agree": 1, "disagree": 0}}, "r²SCAN against r²SCAN+rVV10": {"on_each_member's_sign": {"agree": 2, "disagree": 0}, "on_each_pair's_order": {"agree": 1, "disagree": 0}, "mean_difference": -0.123, "mean_absolute_difference_as_percent_of_the_mean_size": 16.8, "mean_absolute_difference_in_changes_between_members_as_percent_of_their_mean_size": 14.3}, "PBEsol against r²SCAN+rVV10": {"on_each_member's_sign": {"agree": 2, "disagree": 0}, "on_each_pair's_order": {"agree": 1, "disagree": 0}, "mean_difference": -0.286, "mean_absolute_difference_as_percent_of_the_mean_size": 39.1, "mean_absolute_difference_in_changes_between_members_as_percent_of_their_mean_size": 9.2}, "LDA against r²SCAN+rVV10": {"on_each_member's_sign": {"agree": 2, "disagree": 0}, "on_each_pair's_order": {"agree": 1, "disagree": 0}, "mean_difference": -0.323, "mean_absolute_difference_as_percent_of_the_mean_size": 44.0, "mean_absolute_difference_in_changes_between_members_as_percent_of_their_mean_size": 24.9}}}, {"quantity": "the film's energy over the compound's usual crystal, against free NH3 at 0 K, in meV per cation", "methods_and_checks": ["Single points, in VASP unless another code is named, on r²SCAN+rVV10 structures that the learned potential PET-MAD searched, at 0 K with static nuclei. One-shot HSE06 is HSE06's energy and levels on r²SCAN+rVV10's orbitals, without self-consistency. r²SCAN+rVV10's adsorption energies of water, with no vibrations, against 10 heats measured on oxides' powders: 39% off on average (our mark is 25%), and 10 are too large in size; the changes between them are 59% off (mark 50%), and 26 of 33 go the right way. This missed our marks. r²SCAN+rVV10's adsorption energies of water and ammonia, with no vibrations, against 6 from thermal desorption off single faces of TiO2 and MgO: 24% off on average (our mark is 25%), and 5 are too large in size; the changes between them are 40% off (mark 50%), and 6 of 6 go the right way. This met our marks. r²SCAN+rVV10's surface energies with water, against 7 measured on powders: 62% off on average (our mark is 25%), and 0 are too large in size; the changes between them are 92% off (mark 50%), and 13 of 17 go the right way. This missed our marks. A search with twice the effort, from another seed, found a lower form, by over 0.02 J/m², in 3 of 34 films with an ending or moved ions that keep their phase. The largest gain was 0.09 J/m², or 8% of their mean surface energy. The records give the forms so found, but a film with no such start may have missed as much."], "members": [{"member": "n = 2", "r²SCAN+rVV10": 189.8, "r²SCAN": 158.6, "PBEsol": 125.0, "LDA": 127.9}, {"member": "n = 3", "r²SCAN+rVV10": 126.4, "r²SCAN": 104.4, "PBEsol": 67.6, "LDA": 49.0}], "agreement": {"margin": 3.0, "all methods": {"on_each_member's_sign": {"agree": 2, "disagree": 0}, "on_each_pair's_order": {"agree": 1, "disagree": 0}}, "r²SCAN against r²SCAN+rVV10": {"on_each_member's_sign": {"agree": 2, "disagree": 0}, "on_each_pair's_order": {"agree": 1, "disagree": 0}, "mean_difference": -26.6, "mean_absolute_difference_as_percent_of_the_mean_size": 16.8, "mean_absolute_difference_in_changes_between_members_as_percent_of_their_mean_size": 14.5}, "PBEsol against r²SCAN+rVV10": {"on_each_member's_sign": {"agree": 2, "disagree": 0}, "on_each_pair's_order": {"agree": 1, "disagree": 0}, "mean_difference": -61.8, "mean_absolute_difference_as_percent_of_the_mean_size": 39.1, "mean_absolute_difference_in_changes_between_members_as_percent_of_their_mean_size": 9.5}, "LDA against r²SCAN+rVV10": {"on_each_member's_sign": {"agree": 2, "disagree": 0}, "on_each_pair's_order": {"agree": 1, "disagree": 0}, "mean_difference": -69.7, "mean_absolute_difference_as_percent_of_the_mean_size": 44.1, "mean_absolute_difference_in_changes_between_members_as_percent_of_their_mean_size": 24.4}}}, {"quantity": "the energy of the change from the bare film, against free NH3 at 0 K, in eV for each (NH3 taken up)", "methods_and_checks": ["Single points, in VASP unless another code is named, on r²SCAN+rVV10 structures that the learned potential PET-MAD searched, at 0 K with static nuclei. One-shot HSE06 is HSE06's energy and levels on r²SCAN+rVV10's orbitals, without self-consistency. r²SCAN+rVV10's adsorption energies of water, with no vibrations, against 10 heats measured on oxides' powders: 39% off on average (our mark is 25%), and 10 are too large in size; the changes between them are 59% off (mark 50%), and 26 of 33 go the right way. This missed our marks. r²SCAN+rVV10's adsorption energies of water and ammonia, with no vibrations, against 6 from thermal desorption off single faces of TiO2 and MgO: 24% off on average (our mark is 25%), and 5 are too large in size; the changes between them are 40% off (mark 50%), and 6 of 6 go the right way. This met our marks. r²SCAN+rVV10's surface energies with water, against 7 measured on powders: 62% off on average (our mark is 25%), and 0 are too large in size; the changes between them are 92% off (mark 50%), and 13 of 17 go the right way. This missed our marks. A search with twice the effort, from another seed, found a lower form, by over 0.02 J/m², in 3 of 34 films with an ending or moved ions that keep their phase. The largest gain was 0.09 J/m², or 8% of their mean surface energy. The records give the forms so found, but a film with no such start may have missed as much."], "members": [{"member": "n = 2", "r²SCAN+rVV10": -1.945, "r²SCAN": -1.71, "PBEsol": -1.688, "LDA": -2.212}, {"member": "n = 3", "r²SCAN+rVV10": -1.719, "r²SCAN": -1.501, "PBEsol": -1.508, "LDA": -2.001}], "agreement": {"margin": 0.03, "all methods": {"on_each_member's_sign": {"agree": 2, "disagree": 0}, "on_each_pair's_order": {"agree": 1, "disagree": 0}}, "r²SCAN against r²SCAN+rVV10": {"on_each_member's_sign": {"agree": 2, "disagree": 0}, "on_each_pair's_order": {"agree": 1, "disagree": 0}, "mean_difference": 0.227, "mean_absolute_difference_as_percent_of_the_mean_size": 12.4, "mean_absolute_difference_in_changes_between_members_as_percent_of_their_mean_size": 7.5}, "PBEsol against r²SCAN+rVV10": {"on_each_member's_sign": {"agree": 2, "disagree": 0}, "on_each_pair's_order": {"agree": 1, "disagree": 0}, "mean_difference": 0.234, "mean_absolute_difference_as_percent_of_the_mean_size": 12.8, "mean_absolute_difference_in_changes_between_members_as_percent_of_their_mean_size": 20.4}, "LDA against r²SCAN+rVV10": {"on_each_member's_sign": {"agree": 2, "disagree": 0}, "on_each_pair's_order": {"agree": 1, "disagree": 0}, "mean_difference": -0.274, "mean_absolute_difference_as_percent_of_the_mean_size": 15.0, "mean_absolute_difference_in_changes_between_members_as_percent_of_their_mean_size": 6.6}}}, {"quantity": "the mean surface stress, in N/m", "methods_and_checks": ["Single points, in VASP unless another code is named, on r²SCAN+rVV10 structures that the learned potential PET-MAD searched, at 0 K with static nuclei. One-shot HSE06 is HSE06's energy and levels on r²SCAN+rVV10's orbitals, without self-consistency. It hasn't been checked against measurements. A search with twice the effort, from another seed, found a lower form, by over 0.02 J/m², in 3 of 34 films with an ending or moved ions that keep their phase. The largest gain was 0.09 J/m², or 8% of their mean surface energy. The records give the forms so found, but a film with no such start may have missed as much."], "members": [{"member": "n = 2", "r²SCAN+rVV10": -0.22}, {"member": "n = 3", "r²SCAN+rVV10": -0.47}]}]}